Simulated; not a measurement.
{"formula": "SnS", "space_group": "Cmcm", "property": "orbital make-up of the electronic states", "method": {"name": "r²SCAN+rVV10, with Löwdin's projections of the states", "program": "our DFT code", "known_error": "In our tests on 61 crystals, our DFT code and VASP agreed within 0.05 eV on a centre and 1 point on a share nine times in ten, but another choice of orbitals often changes a share by 10 to 60% of itself, and typically moves a centre by 0.1 eV, or by 0.3 for an early metal's d and 0.7 for a metal's p."}, "notes": ["Our DFT code projects the states on free atoms' orbitals, made orthogonal by Löwdin's method, and our own script averages over energy, so counts and shares are approximate.", "A shell's centre is the mean energy of the middle 80% of its filled states, over all its element's atoms, and its marks are the means around their 10% and 90% points. Its count includes its share of the bonds, so a formally empty shell has one too.", "Energies are from the valence-band top, and states are counted down to −17 eV. A shell may have gaps between its marks, so its centre is a mean and needn't be a level. Weight in a distant band can pull a mark far out, and the centre too.", "The shares of the highest filled and the lowest empty state are means over any states that are degenerate with them. Those within 0.3 eV can differ, since a flatter band nearby can outweigh that state.", "The rest of the states lies in shells that aren't named, such as most elements' outer s, or in no orbital, as between the atoms.", "These states are calculated without spin–orbit coupling, which would split Sn 5p.", "The remaining notes are on the crystal's structure and ground state.", "A real form can lie above another if it is made at high pressure or temperature. DFT can also misrank two forms, as r²SCAN puts rutile above anatase, and hcp Co above bcc."], "caution": "The crystal's structure or ground state is in some doubt; see the notes after the results.", "structure": {"cell": {"a": 4.062, "b": 11.566, "c": 4.063}, "sites": [["Sn", "4c", 0, 0.1251, 0.25], ["S", "4c", 0, 0.3476, 0.25]], "relaxed_in": "r²SCAN+rVV10", "starting_structure": "a calculated one from the Materials Project"}, "values": {"filled_shells": {"Sn 5s": {"electrons_per_atom": 1.8, "centre_eV": -5.98, "lower_mark_eV": -9.8, "upper_mark_eV": -1.2}, "Sn 5p": {"electrons_per_atom": 1.7, "centre_eV": null, "lower_mark_eV": null, "upper_mark_eV": -1.5}, "S 3p": {"electrons_per_atom": 4.6, "centre_eV": -3.47, "lower_mark_eV": -6.9, "upper_mark_eV": -1.3}}, "shares_within_0.3_eV_of_the_valence_band_top_percent": {"S 3p": 43, "Sn 5s": 42, "Sn 5p": 12, "the rest": 3}, "shares_within_0.3_eV_of_the_conduction_band_bottom_percent": {"Sn 5p": 61, "Sn 5s": 20, "S 3p": 12, "the rest": 7}, "shares_of_the_highest_filled_state_percent": {"Sn 5s": 46, "S 3p": 45, "Sn 5p": 7, "the rest": 1}, "shares_of_the_lowest_empty_state_percent": {"Sn 5p": 62, "Sn 5s": 20, "S 3p": 10, "the rest": 7}}, "ground_state": {"method": "r²SCAN+rVV10", "program": "our DFT code", "energy_above_hull_meV_per_atom": 23, "magnetic_order": "none"}, "notes_on_the_results": {"notes": ["Part of Sn 5p lies far down, among the s bands, which pull its lower mark down to −13.5 eV, and can pull its centre too, which comes out at −4.91 eV, so neither is given as a value.", "The remaining notes are on the crystal's structure and ground state.", "The crystal lies 23 meV per atom above another structure of this formula, a measured one (COD 8104281) in space group Pnma.", "In r²SCAN+rVV10, a gap as narrow as this crystal's is often half the real one, or less."]}, "run_times": {"this_property": ["Our DFT code, r²SCAN+rVV10 single point with density of states (4 atoms, 448 k-points, 3,150-point k-mesh for the density of states): 9 s on 16 vCPUs (Intel Xeon)."]}}